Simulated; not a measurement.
{"formula": "AgIn6Bi2", "space_group": "P2_1/c", "property": "plasma frequency and Fermi velocity", "method": {"name": "r²SCAN+rVV10", "program": "The DFT code and BoltzTraP2 26.3.1", "known_error": "In our tests on 28 metals, its plasma frequencies missed the measured ones by 13% in the median and were mostly too high, most of all in the magnets Fe and FeSn, at 1.7 and 2.6 times the measured."}, "notes": ["BoltzTraP2 interpolated the bands from 14599 irreducible k-points. The sums over the Fermi surface are at 300 K, without spin–orbit coupling. The plasma frequency is Drude's, unscreened. All electrons are taken to have one mean free path λ, which isn't calculated. Correlations that make electrons heavier are left out."], "structure": {"cell": {"a": 7.96, "b": 9.086, "c": 6.639, "beta": 97.28}, "sites": [["Ag", "2a", 0, 0, 0], ["In", "4e", 0.0162, 0.1973, 0.6427], ["In", "4e", 0.329, 0.5563, 0.7342], ["In", "4e", 0.3819, 0.2493, 0.9994], ["Bi", "4e", 0.2679, 0.5759, 0.2185]], "relaxed_in": "r²SCAN+rVV10", "starting_structure": "a calculated one from the Alexandria database"}, "values": {"plasma_frequency_eV": 4.91, "rms_fermi_velocity_1e5_m_per_s": 7.44, "resistivity_times_mean_free_path_1e-16_ohm_m2": 16.2, "lowest_plasma_frequency_eV": 4.41, "highest_plasma_frequency_eV": 5.17, "resistivity_times_mean_free_path_along_best_axis_1e-16_ohm_m2": 15.1, "resistivity_times_mean_free_path_along_worst_axis_1e-16_ohm_m2": 18.8}, "ground_state": {"method": "r²SCAN+rVV10", "program": "dft", "energy_above_hull_meV_per_atom": 80, "magnetic_order": "none"}, "notes_on_the_results": {"notes": ["The plasma frequency is 5.17 eV along b, 5.12 at 6° from the normal to the bc plane and 4.41 at 6° from c, with a root mean square of 4.91. On their own k-mesh, these sums have 0.44 states per eV and atom at the Fermi level.", "The resistivity times λ is 15.1 × 10⁻¹⁶ Ω m² along b, 15.3 at 4° from the normal to the bc plane and 18.8 at 4° from c, with a harmonic mean of 16.2."]}, "run_times": {"this_property": ["r²SCAN+rVV10 single point with band energies, 32 runs (18 atoms, 90 k-points): from 43 s (bands at 129 k-points) to 4.5 min (bands at 1,162 k-points) on 16 vCPUs, summing to 93 min.", "BoltzTraP2, band interpolation and Boltzmann transport, 5 runs (18 atoms, 11 bands): from 3 s (53 irreducible k-points) to 32 s (2,536 irreducible k-points) on 4 vCPUs (AMD EPYC), summing to 53 s.", "BoltzTraP2, band interpolation and Boltzmann transport, 2 runs (18 atoms, 11 bands): 2.1 min (6,972 irreducible k-points) and 13 min (14,599 irreducible k-points) on 32 vCPUs.", "Together these used 33 vCPU-hours."]}}